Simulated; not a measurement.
{"formula": "Sr2Zn3(PO4)2(TeO3)2", "space_group": "P2_1/c", "property": "elastic stiffness", "method": {"name": "r²SCAN, from the stresses under strains of about 1% with the atoms relaxed, at 0 K", "program": "dft", "known_error": "In our tests of r²SCAN on semiconductors and insulators without moments, the bulk modulus was typically 6% from the measured one (167 crystals), and the shear modulus 4%, mostly too high (57)."}, "notes": ["The constants are the independent ones, in Voigt's notation, with x along a and y in the plane of a and b.", "The first three moduli are a polycrystal's, as Hill's means of Reuss's and Voigt's bounds, and they give the sound speeds and the Debye temperature. The hydrostatic bulk modulus is a single crystal's, in the limit of zero pressure. The minimum conductivity is Cahill's estimate of what vibrations alone would carry in the same solid fully disordered, at high temperature, and isn't the crystal's.", "An elastically stable crystal can still have unstable vibrations.", "The values leave out spin–orbit coupling.", "The remaining notes are on the crystal's structure and ground state.", "The gap in r²SCAN is typically 20 to 30% too narrow, by our tests."], "structure": {"cell": {"a": 5.232, "b": 7.83, "c": 15.321, "beta": 90.85}, "sites": [["Sr", "4e", 0.4998, 0.0487, 0.7984], ["Zn", "2a", 0, 0, 0], ["Zn", "4e", 0.0111, 0.1128, 0.3827], ["P", "4e", 0.0476, 0.2389, 0.1932], ["Te", "4e", 0.4901, 0.2284, 0.5087], ["O", "4e", 0.1147, 0.1097, 0.1216], ["O", "4e", 0.1596, 0.0842, 0.67], ["O", "4e", 0.2035, 0.1844, 0.2767], ["O", "4e", 0.2381, 0.7426, 0.2888], ["O", "4e", 0.2482, 0.7357, 0.5735], ["O", "4e", 0.2921, 0.0486, 0.4595], ["O", "4e", 0.2937, 0.1031, 0.9467]], "relaxed_in": "r²SCAN", "starting_structure": "a measured one from the Crystallography Open Database"}, "values": {"bulk_modulus_GPa": 71.1, "shear_modulus_GPa": 35.0, "young_modulus_GPa": 90.1, "poisson_ratio": 0.29, "elastically_stable": true, "elastic_constants_GPa": {"C11": 150, "C12": 53.0, "C13": 63.4, "C22": 91.4, "C23": 37.9, "C33": 119, "C44": 26.6, "C55": 36.5, "C66": 47.8, "C15": -5.6, "C25": -6.3, "C35": -3.9, "C46": -2.8}, "density_g_per_cm3": 4.83, "hydrostatic_bulk_modulus_GPa": 67.8, "bulk_modulus_bounds_GPa": [67.8, 74.4], "shear_modulus_bounds_GPa": [34.0, 36.0], "universal_anisotropy_index": 0.39, "bulk_over_shear_modulus": 2.03, "young_moduli_along_x_y_z_GPa": [103, 69.6, 89.3], "linear_compressibilities_along_x_y_z_per_TPa": [1.84, 7.98, 4.94], "longitudinal_sound_speed_km_per_s": 4.94, "transverse_sound_speed_km_per_s": 2.69, "mean_sound_speed_km_per_s": 3.0, "debye_temperature_K": 374, "minimum_lattice_thermal_conductivity_W_per_m_K": 1.0}, "ground_state": {"method": "r²SCAN", "program": "dft", "energy_above_hull_meV_per_atom": 0, "magnetic_order": "none"}, "run_times": {"this_property": ["r²SCAN relaxation in a fixed cell for the elastic constants, 9 runs (46 atoms, 30 k-points): from 27 s (4 steps) to 85 s (8 steps) on 16 vCPUs (AMD EPYC), summing to 7.3 min."]}}